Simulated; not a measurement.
{"material": "amorphous Al₁O₁.₂₉N₀.₁₄ on SiGe", "family": "amorphous insulators on silicon, germanium and other cubic channels", "design": {"channel": "SiGe", "host": "Al", "guest": null, "share": 0.1, "nitrogen": 0.1}, "what": "one periodic stack of amorphous Al₁O₁.₂₉N₀.₁₄ and SiGe(001), with two interfaces", "formula": "Al60Ge44N10O91Si44", "method": "A stack is periodic, with two abrupt interfaces on SiGe(001), and has no native oxide, interlayer, hydrogen or fixed charge. The insulator has just enough extra anions to take the electrons of the faces' cut bonds. The channel is an unstrained, ordered cell of eight atoms, and not a random alloy. The insulator was melted and quenched between the faces by the learned potential PET-MAD, with every mass set to 25 u, under restraints that keep the channel whole, its back bonds free of anions, the anions apart and the film unpolarised. Then r²SCAN relaxed it for up to about eight steps at one k-point, with the channel's inner planes held, and lined up the two sides by the potentials at their atoms. The insulator's edges are medians over 6 cells of the glass alone, which PET-MAD quenched and r²SCAN relaxed. They are from PBE0 with 1/ε∞ of exact exchange, in one snapshot of PET-MAD's zero-point and 300 K vibrations. The channel's edges are HSE06's at r²SCAN's lattice, with the valence edge raised as spin–orbit coupling raises r²SCAN's. The code is our DFT code, but for the channel's lattice and spin–orbit shift and the glass's ε∞, which are VASP's.", "check_against_measurements": {"summary": "This method failed its check, against internal photoemission from one group on 12 channels and photoemission from seven groups on silicon. Between channels, a change in the insulator's conduction edge over the channel's valence edge was 0.68 eV off (root mean square), where 0.5 was allowed and predicting no change gives 0.70. A change of insulator was 0.69 eV off for electrons, against 0.64, and 0.87 for holes, against 0.92. Without silica, both were about twice as far off as predicting no change. Against internal photoemission, the conduction edges of insulators other than silica lay 0.5 eV too low on silicon, on average, and 0.5 eV too high on germanium. Barriers for holes were 0.7 eV too high on average, and Al₂O₃'s and HfO₂'s on silicon 0.9 to 2.3 eV too high. Nine of the alloy channels weren't compared, SiGe among them. The channel's gap, which the barrier for electrons subtracts, is unchecked, as are the density, the permittivity and the bonds.", "properties": {}}, "caveats": ["The potential feels no long-range field, and it sets where the ions near the interface end up, and so the interface's dipole. Melting eight pairs again in r²SCAN moved their mean barriers by up to 0.7 eV, and the standard errors leave that out.", "A stack has a gap if r²SCAN gives it over 0.3 eV at its one k-point. The others are averaged in, and the mean is unsound if they are the majority.", "By our own rule, a cell is partly crystallised if its cations' strongest Bragg peak is over half a perfect crystal's. Glassy ones have 0.15 to 0.4 of it, and some lie between.", "The hybrid's gaps of these glasses can miss those of real films by about 2 eV either way. Silica's is 9.9 eV against a measured 8.9 (Afanas'ev and Stesmans, 2000)."], "this_stack": {"electron_barrier_ev": 2.445, "hole_barrier_ev": 3.152, "r2scan_gap_at_one_k_point_ev": 0.513}, "mean_of_all_stacks": {"electron_barrier_ev": 2.255, "hole_barrier_ev": 3.343, "percent_with_a_gap": 80.0}, "partly_crystallised": false, "strongest_bragg_peak_of_the_cations": 0.202, "mean_atom_of_the_channel_faces": {"bonds_to_insulator_anions": 1.938, "bonds_to_insulator_cations": 0.188, "bonds_along_the_face": 0.0, "share_with_under_four_bonds": 0.062}, "largest_force_left_ev_angstrom": 0.103, "quench_ps": 13.8, "structure_from_learned_potential": {"lattice_angstrom": [[11.106, 0.0, 0.0], [0.0, 11.106, 0.0], [0.0, 0.0, 31.029]], "sites_fractional": [["Si", 0.9852, 0.9897, 0.4425], ["Ge", 0.2843, 0.2829, 0.4416], ["Si", 0.9788, 0.478, 0.4468], ["Ge", 0.2614, 0.7718, 0.4598], ["Si", 0.4872, 0.9809, 0.4518], ["Ge", 0.7661, 0.2657, 0.4413], ["Si", 0.4783, 0.4939, 0.4469], ["Ge", 0.7867, 0.7712, 0.458], ["Si", 0.1256, 0.3826, 0.4017], ["Ge", 0.3914, 0.1241, 0.4028], ["Si", 0.1321, 0.877, 0.4045], ["Ge", 0.3719, 0.6366, 0.4043], ["Si", 0.6157, 0.3831, 0.4021], ["Ge", 0.8801, 0.1248, 0.3977], ["Si", 0.6264, 0.8684, 0.4088], ["Ge", 0.8813, 0.629, 0.4049], ["Si", 0.0076, 0.2535, 0.3571], ["Ge", 0.2509, 0.0053, 0.3591], ["Si", 0.007, 0.7527, 0.3596], ["Ge", 0.2497, 0.5087, 0.3582], ["Si", 0.5072, 0.2511, 0.3572], ["Ge", 0.7424, 0.9958, 0.3592], ["Si", 0.5066, 0.7501, 0.3599], ["Ge", 0.7481, 0.5062, 0.3592], ["Si", 0.1223, 0.125, 0.3132], ["Ge", 0.3778, 0.375, 0.3132], ["Si", 0.1223, 0.625, 0.3132], ["Ge", 0.3778, 0.875, 0.3132], ["Si", 0.6223, 0.125, 0.3132], ["Ge", 0.8778, 0.375, 0.3132], ["Si", 0.6223, 0.625, 0.3132], ["Ge", 0.8778, 0.875, 0.3132], ["Si", 0.0027, 0.0, 0.2684], ["Ge", 0.2472, 0.25, 0.2684], ["Si", 0.0027, 0.5, 0.2684], ["Ge", 0.2472, 0.75, 0.2684], ["Si", 0.5027, 0.0, 0.2684], ["Ge", 0.7472, 0.25, 0.2684], ["Si", 0.5027, 0.5, 0.2684], ["Ge", 0.7472, 0.75, 0.2684], ["Si", 0.1223, 0.375, 0.2237], ["Ge", 0.3778, 0.125, 0.2237], ["Si", 0.1223, 0.875, 0.2237], ["Ge", 0.3778, 0.625, 0.2237], ["Si", 0.6223, 0.375, 0.2237], ["Ge", 0.8778, 0.125, 0.2237], ["Si", 0.6223, 0.875, 0.2237], ["Ge", 0.8778, 0.625, 0.2237], ["Si", 0.0027, 0.25, 0.179], ["Ge", 0.2472, 0.0, 0.179], ["Si", 0.0027, 0.75, 0.179], ["Ge", 0.2472, 0.5, 0.179], ["Si", 0.5027, 0.25, 0.179], ["Ge", 0.7472, 0.0, 0.179], ["Si", 0.5027, 0.75, 0.179], ["Ge", 0.7472, 0.5, 0.179], ["Si", 0.1223, 0.125, 0.1342], ["Ge", 0.3778, 0.375, 0.1342], ["Si", 0.1223, 0.625, 0.1342], ["Ge", 0.3778, 0.875, 0.1342], ["Si", 0.6223, 0.125, 0.1342], ["Ge", 0.8778, 0.375, 0.1342], ["Si", 0.6223, 0.625, 0.1342], ["Ge", 0.8778, 0.875, 0.1342], ["Si", 0.998, 0.002, 0.0908], ["Ge", 0.2435, 0.254, 0.0894], ["Si", 0.0031, 0.4992, 0.0852], ["Ge", 0.2488, 0.7441, 0.0878], ["Si", 0.5072, 0.9962, 0.0908], ["Ge", 0.7466, 0.2539, 0.0887], ["Si", 0.5019, 0.5063, 0.0871], ["Ge", 0.7501, 0.7452, 0.0881], ["Si", 0.118, 0.3674, 0.0386], ["Ge", 0.3825, 0.1248, 0.0505], ["Si", 0.107, 0.8646, 0.0487], ["Ge", 0.3867, 0.637, 0.0376], ["Si", 0.6298, 0.3843, 0.0432], ["Ge", 0.8736, 0.1263, 0.0455], ["Si", 0.6221, 0.8715, 0.0449], ["Ge", 0.8814, 0.6276, 0.0387], ["Si", 0.0159, 0.2093, 0.9975], ["Ge", 0.2446, 0.9925, 0.0139], ["Si", 0.9681, 0.7859, 0.9945], ["Ge", 0.267, 0.4866, 0.9952], ["Si", 0.4887, 0.2652, 0.0084], ["Ge", 0.752, 0.993, 0.0001], ["Si", 0.538, 0.7447, 0.9914], ["Ge", 0.7385, 0.5194, 0.9887], ["Al", 0.7728, 0.2973, 0.5436], ["O", 0.2066, 0.9064, 0.746], ["Al", 0.4868, 0.5038, 0.6022], ["Al", 0.6822, 0.4087, 0.8937], ["O", 0.5892, 0.2876, 0.7534], ["Al", 0.9087, 0.9897, 0.8776], ["Al", 0.6806, 0.6681, 0.6278], ["O", 0.4845, 0.4412, 0.5495], ["Al", 0.337, 0.5733, 0.8119], ["Al", 0.627, 0.4225, 0.7775], ["O", 0.4985, 0.8213, 0.9505], ["Al", 0.9465, 0.8166, 0.6965], ["Al", 0.3006, 0.1682, 0.8734], ["O", 0.1233, 0.1875, 0.5671], ["Al", 0.4353, 0.3835, 0.9351], ["O", 0.5707, 0.7748, 0.7389], ["O", 0.5796, 0.9643, 0.5937], ["O", 0.7171, 0.2796, 0.683], ["O", 0.2145, 0.2641, 0.6333], ["O", 0.7768, 0.7202, 0.5135], ["Al", 0.2627, 0.146, 0.5982], ["O", 0.3072, 0.4524, 0.7769], ["O", 0.2101, 0.6434, 0.6763], ["N", 0.287, 0.024, 0.8291], ["Al", 0.1488, 0.116, 0.5175], ["O", 0.8819, 0.3702, 0.4555], ["Al", 0.4751, 0.9726, 0.6351], ["O", 0.5612, 0.573, 0.4797], ["Al", 0.7146, 0.8595, 0.8424], ["Al", 0.7249, 0.996, 0.6948], ["O", 0.9521, 0.5514, 0.8024], ["O", 0.6078, 0.5997, 0.5834], ["O", 0.766, 0.7967, 0.6065], ["O", 0.4601, 0.6218, 0.8497], ["Al", 0.784, 0.5066, 0.7061], ["N", 0.6841, 0.4578, 0.8351], ["O", 0.3674, 0.239, 0.5611], ["O", 0.9541, 0.2882, 0.6363], ["O", 0.3884, 0.3692, 0.9938], ["O", 0.7191, 0.0934, 0.7379], ["Al", 0.1889, 0.8985, 0.8564], ["Al", 0.7054, 0.0684, 0.7957], ["Al", 0.7703, 0.2458, 0.7428], ["Al", 0.9386, 0.555, 0.6315], ["N", 0.7899, 0.0212, 0.5509], ["O", 0.8688, 0.8896, 0.9832], ["Al", 0.9142, 0.9688, 0.5211], ["O", 0.2949, 0.4856, 0.9374], ["Al", 0.7283, 0.7785, 0.7577], ["Al", 0.1417, 0.0175, 0.9379], ["O", 0.6401, 0.6456, 0.98], ["Al", 0.4768, 0.8926, 0.7157], ["Al", 0.2445, 0.5289, 0.7242], ["Al", 0.8503, 0.2066, 0.6628], ["O", 0.1821, 0.1524, 0.9123], ["Al", 0.4609, 0.0174, 0.8398], ["N", 0.0603, 0.9338, 0.8966], ["O", 0.5197, 0.3674, 0.631], ["O", 0.799, 0.862, 0.7069], ["O", 0.3577, 0.5862, 0.6157], ["Al", 0.0284, 0.3458, 0.7215], ["O", 0.8849, 0.3659, 0.8634], ["O", 0.4297, 0.2569, 0.7014], ["O", 0.1897, 0.2847, 0.8481], ["O", 0.187, 0.3801, 0.7061], ["O", 0.0167, 0.7347, 0.95], ["O", 0.1676, 0.7343, 0.5947], ["Al", 0.3707, 0.6858, 0.6629], ["Al", 0.0534, 0.2402, 0.8986], ["Al", 0.3988, 0.9221, 0.9251], ["O", 0.6389, 0.2202, 0.5674], ["Al", 0.8083, 0.2081, 0.8577], ["Al", 0.5654, 0.3366, 0.6872], ["O", 0.8471, 0.8397, 0.8774], ["O", 0.364, 0.3159, 0.8909], ["O", 0.9854, 0.8627, 0.5578], ["O", 0.2149, 0.5361, 0.8489], ["O", 0.998, 0.769, 0.7464], ["Al", 0.5406, 0.619, 0.7206], ["O", 0.6208, 0.4814, 0.7068], ["O", 0.1061, 0.0898, 0.9909], ["O", 0.7446, 0.4511, 0.5296], ["O", 0.0159, 0.0668, 0.4895], ["Al", 0.9931, 0.7715, 0.8929], ["O", 0.5777, 0.9679, 0.6802], ["O", 0.5406, 0.8736, 0.843], ["Al", 0.154, 0.7759, 0.7736], ["O", 0.7836, 0.554, 0.6497], ["O", 0.5436, 0.5574, 0.776], ["Al", 0.2191, 0.9591, 0.6785], ["O", 0.9045, 0.6049, 0.5762], ["O", 0.3131, 0.2066, 0.774], ["Al", 0.0757, 0.6113, 0.8343], ["Al", 0.9037, 0.491, 0.5358], ["Al", 0.5923, 0.1359, 0.9212], ["O", 0.5639, 0.46, 0.9239], ["O", 0.223, 0.2287, 0.4901], ["O", 0.9166, 0.2282, 0.7158], ["O", 0.3806, 0.8879, 0.4608], ["O", 0.7852, 0.409, 0.7585], ["N", 0.3679, 0.8619, 0.6692], ["Al", 0.4672, 0.1784, 0.7557], ["Al", 0.0691, 0.3142, 0.5995], ["N", 0.0977, 0.7747, 0.832], ["Al", 0.2121, 0.3233, 0.792], ["Al", 0.1174, 0.7385, 0.649], ["O", 0.5511, 0.6732, 0.6617], ["Al", 0.2728, 0.0434, 0.7651], ["O", 0.5224, 0.2374, 0.9585], ["Al", 0.9412, 0.4707, 0.9045], ["N", 0.8877, 0.8963, 0.4679], ["Al", 0.3443, 0.371, 0.5282], ["O", 0.7995, 0.6415, 0.7377], ["O", 0.7417, 0.9136, 0.7888], ["O", 0.9245, 0.343, 0.5564], ["Al", 0.2096, 0.5636, 0.5912], ["Al", 0.4137, 0.7735, 0.8428], ["O", 0.7045, 0.7151, 0.8169], ["Al", 0.4962, 0.2384, 0.5947], ["N", 0.4546, 0.0664, 0.8967], ["O", 0.4273, 0.0175, 0.7462], ["O", 0.9683, 0.237, 0.9501], ["O", 0.141, 0.6109, 0.7591], ["O", 0.5507, 0.0431, 0.4924], ["O", 0.6866, 0.2462, 0.8929], ["O", 0.7399, 0.2117, 0.4956], ["O", 0.0777, 0.8805, 0.6714], ["O", 0.2085, 0.9932, 0.6171], ["O", 0.9526, 0.488, 0.7074], ["O", 0.0779, 0.4856, 0.6138], ["Al", 0.229, 0.4159, 0.8871], ["O", 0.7569, 0.0362, 0.8548], ["O", 0.2043, 0.9755, 0.5323], ["Al", 0.7345, 0.9611, 0.6008], ["O", 0.9831, 0.6089, 0.8823], ["O", 0.8001, 0.4737, 0.9338], ["O", 0.3219, 0.7295, 0.7976], ["O", 0.7958, 0.0546, 0.6477], ["O", 0.5499, 0.1092, 0.8056], ["O", 0.4182, 0.1187, 0.6242], ["O", 0.2343, 0.4637, 0.5502], ["O", 0.0812, 0.3975, 0.9097], ["O", 0.9997, 0.5345, 0.4941], ["O", 0.3897, 0.5901, 0.7105], ["Al", 0.1477, 0.8927, 0.5747], ["Al", 0.6586, 0.093, 0.5282], ["Al", 0.9714, 0.6097, 0.7491], ["O", 0.3229, 0.8352, 0.8834], ["Al", 0.8452, 0.4387, 0.8134], ["Al", 0.6101, 0.5331, 0.5306], ["O", 0.6925, 0.0471, 0.9517], ["O", 0.9683, 0.6944, 0.6578], ["O", 0.787, 0.2118, 0.8015], ["O", 0.9479, 0.1441, 0.8726], ["Al", 0.2719, 0.2496, 0.6862], ["N", 0.3847, 0.3899, 0.4694], ["Al", 0.6046, 0.6003, 0.8272], ["N", 0.2738, 0.9464, 0.9608], ["O", 0.063, 0.3363, 0.7757], ["O", 0.2269, 0.1026, 0.7047], ["Al", 0.862, 0.7527, 0.5612]]}, "structure_after_r2scan": {"lattice_angstrom": [[11.106, 0.0, 0.0], [0.0, 11.106, 0.0], [0.0, 0.0, 31.029]], "sites_fractional": [["Si", 0.9857, 0.9871, 0.444], ["Ge", 0.2808, 0.2807, 0.4435], ["Si", 0.9758, 0.4745, 0.4479], ["Ge", 0.2622, 0.7724, 0.467], ["Si", 0.4873, 0.9783, 0.4523], ["Ge", 0.7638, 0.2617, 0.4423], ["Si", 0.475, 0.4913, 0.4486], ["Ge", 0.7867, 0.7689, 0.4592], ["Si", 0.1243, 0.3806, 0.4024], ["Ge", 0.3874, 0.1217, 0.4038], ["Si", 0.1351, 0.8718, 0.4058], ["Ge", 0.3658, 0.6386, 0.4054], ["Si", 0.6141, 0.3805, 0.4028], ["Ge", 0.8797, 0.1221, 0.3982], ["Si", 0.6258, 0.8661, 0.4086], ["Ge", 0.8811, 0.6276, 0.405], ["Si", 0.0062, 0.2525, 0.3577], ["Ge", 0.2484, 0.0021, 0.3596], ["Si", 0.0068, 0.7537, 0.3603], ["Ge", 0.2494, 0.5067, 0.3588], ["Si", 0.5043, 0.2489, 0.3581], ["Ge", 0.7418, 0.9934, 0.3594], ["Si", 0.5038, 0.7475, 0.3606], ["Ge", 0.7471, 0.5042, 0.3597], ["Si", 0.1223, 0.125, 0.3132], ["Ge", 0.3778, 0.375, 0.3132], ["Si", 0.1223, 0.625, 0.3132], ["Ge", 0.3778, 0.875, 0.3132], ["Si", 0.6223, 0.125, 0.3132], ["Ge", 0.8778, 0.375, 0.3132], ["Si", 0.6223, 0.625, 0.3132], ["Ge", 0.8778, 0.875, 0.3132], ["Si", 0.0027, 0.0, 0.2684], ["Ge", 0.2472, 0.25, 0.2684], ["Si", 0.0027, 0.5, 0.2684], ["Ge", 0.2472, 0.75, 0.2684], ["Si", 0.5027, 0.0, 0.2684], ["Ge", 0.7472, 0.25, 0.2684], ["Si", 0.5027, 0.5, 0.2684], ["Ge", 0.7472, 0.75, 0.2684], ["Si", 0.1223, 0.375, 0.2237], ["Ge", 0.3778, 0.125, 0.2237], ["Si", 0.1223, 0.875, 0.2237], ["Ge", 0.3778, 0.625, 0.2237], ["Si", 0.6223, 0.375, 0.2237], ["Ge", 0.8778, 0.125, 0.2237], ["Si", 0.6223, 0.875, 0.2237], ["Ge", 0.8778, 0.625, 0.2237], ["Si", 0.0027, 0.25, 0.179], ["Ge", 0.2472, 0.0, 0.179], ["Si", 0.0027, 0.75, 0.179], ["Ge", 0.2472, 0.5, 0.179], ["Si", 0.5027, 0.25, 0.179], ["Ge", 0.7472, 0.0, 0.179], ["Si", 0.5027, 0.75, 0.179], ["Ge", 0.7472, 0.5, 0.179], ["Si", 0.1223, 0.125, 0.1342], ["Ge", 0.3778, 0.375, 0.1342], ["Si", 0.1223, 0.625, 0.1342], ["Ge", 0.3778, 0.875, 0.1342], ["Si", 0.6223, 0.125, 0.1342], ["Ge", 0.8778, 0.375, 0.1342], ["Si", 0.6223, 0.625, 0.1342], ["Ge", 0.8778, 0.875, 0.1342], ["Si", 0.9966, 0.0023, 0.091], ["Ge", 0.2438, 0.254, 0.0897], ["Si", 0.0022, 0.4989, 0.0856], ["Ge", 0.248, 0.7451, 0.0883], ["Si", 0.5061, 0.9963, 0.0911], ["Ge", 0.7469, 0.2539, 0.0895], ["Si", 0.5006, 0.5069, 0.0872], ["Ge", 0.7502, 0.7446, 0.0886], ["Si", 0.1162, 0.3659, 0.0386], ["Ge", 0.3812, 0.1239, 0.0504], ["Si", 0.1068, 0.8654, 0.0492], ["Ge", 0.3841, 0.6372, 0.0375], ["Si", 0.629, 0.3829, 0.044], ["Ge", 0.8711, 0.1262, 0.0455], ["Si", 0.6217, 0.8706, 0.0458], ["Ge", 0.8809, 0.6271, 0.0388], ["Si", 0.0129, 0.2092, 0.9978], ["Ge", 0.2411, 0.9945, 0.0147], ["Si", 0.9689, 0.7852, 0.9957], ["Ge", 0.2657, 0.4851, 0.9969], ["Si", 0.4871, 0.2656, 0.0095], ["Ge", 0.7514, 0.9896, 0.0011], ["Si", 0.5359, 0.7443, 0.9932], ["Ge", 0.7342, 0.5196, 0.9909], ["Al", 0.7682, 0.2952, 0.5453], ["O", 0.2002, 0.9026, 0.7491], ["Al", 0.4825, 0.4966, 0.604], ["Al", 0.678, 0.4049, 0.8956], ["O", 0.5841, 0.2824, 0.7556], ["Al", 0.9038, 0.9861, 0.8794], ["Al", 0.6761, 0.6617, 0.6296], ["O", 0.4798, 0.4345, 0.5511], ["Al", 0.3304, 0.5693, 0.8139], ["Al", 0.6226, 0.4174, 0.7794], ["O", 0.496, 0.8207, 0.9521], ["Al", 0.9417, 0.8119, 0.6988], ["Al", 0.2958, 0.1646, 0.8754], ["O", 0.1192, 0.1848, 0.5695], ["Al", 0.4308, 0.3816, 0.936], ["O", 0.566, 0.7695, 0.7408], ["O", 0.5735, 0.9513, 0.5968], ["O", 0.7122, 0.2735, 0.6849], ["O", 0.2111, 0.259, 0.6358], ["O", 0.7779, 0.7175, 0.5143], ["Al", 0.259, 0.1404, 0.6008], ["O", 0.3006, 0.448, 0.7793], ["O", 0.2058, 0.6357, 0.6776], ["N", 0.2817, 0.0217, 0.8319], ["Al", 0.1458, 0.115, 0.5199], ["O", 0.8796, 0.3664, 0.4544], ["Al", 0.4697, 0.9649, 0.6378], ["O", 0.5559, 0.57, 0.4817], ["Al", 0.7092, 0.8549, 0.8446], ["Al", 0.7193, 0.9911, 0.6967], ["O", 0.9475, 0.5463, 0.8044], ["O", 0.6039, 0.5926, 0.5852], ["O", 0.7623, 0.7897, 0.6081], ["O", 0.4539, 0.6158, 0.8516], ["Al", 0.7792, 0.5014, 0.7082], ["N", 0.6797, 0.4526, 0.837], ["O", 0.3631, 0.2327, 0.5632], ["O", 0.9505, 0.2818, 0.6386], ["O", 0.3868, 0.3685, 0.9946], ["O", 0.7143, 0.0882, 0.74], ["Al", 0.1843, 0.8953, 0.8585], ["Al", 0.7003, 0.0636, 0.7977], ["Al", 0.7656, 0.2405, 0.7447], ["Al", 0.9343, 0.5511, 0.6333], ["N", 0.7844, 0.0107, 0.5518], ["O", 0.8699, 0.8888, 0.9841], ["Al", 0.9122, 0.9639, 0.5226], ["O", 0.291, 0.4849, 0.939], ["Al", 0.7235, 0.7733, 0.7601], ["Al", 0.1356, 0.0157, 0.9391], ["O", 0.6388, 0.6464, 0.9802], ["Al", 0.4709, 0.8874, 0.7187], ["Al", 0.2394, 0.5246, 0.726], ["Al", 0.8455, 0.2009, 0.6648], ["O", 0.1765, 0.15, 0.9138], ["Al", 0.4558, 0.0134, 0.842], ["N", 0.0547, 0.9312, 0.898], ["O", 0.5156, 0.3601, 0.6327], ["O", 0.7943, 0.8576, 0.7091], ["O", 0.3547, 0.5809, 0.6175], ["Al", 0.0232, 0.3405, 0.7237], ["O", 0.8813, 0.3619, 0.8658], ["O", 0.4246, 0.2516, 0.7035], ["O", 0.1803, 0.2824, 0.8506], ["O", 0.1819, 0.3753, 0.7084], ["O", 0.0162, 0.7318, 0.9512], ["O", 0.1645, 0.7305, 0.5971], ["Al", 0.3671, 0.6804, 0.665], ["Al", 0.0499, 0.2395, 0.8978], ["Al", 0.3938, 0.9192, 0.9268], ["O", 0.6355, 0.2144, 0.5682], ["Al", 0.8034, 0.2028, 0.8596], ["Al", 0.5608, 0.3307, 0.6893], ["O", 0.8423, 0.8362, 0.8791], ["O", 0.3579, 0.3137, 0.8922], ["O", 0.9832, 0.8578, 0.5592], ["O", 0.2085, 0.5331, 0.8509], ["O", 0.9922, 0.7643, 0.7488], ["Al", 0.5364, 0.6135, 0.7227], ["O", 0.6163, 0.4755, 0.7089], ["O", 0.102, 0.0889, 0.9921], ["O", 0.7401, 0.4477, 0.53], ["O", 0.0143, 0.0646, 0.4906], ["Al", 0.9901, 0.7686, 0.8942], ["O", 0.5714, 0.9636, 0.6832], ["O", 0.5348, 0.8689, 0.8453], ["Al", 0.1483, 0.7713, 0.7761], ["O", 0.7797, 0.5479, 0.6515], ["O", 0.5398, 0.5523, 0.778], ["Al", 0.2145, 0.9543, 0.6817], ["O", 0.9013, 0.6007, 0.578], ["O", 0.3087, 0.2032, 0.7769], ["Al", 0.0687, 0.6074, 0.837], ["Al", 0.8994, 0.4874, 0.5376], ["Al", 0.5887, 0.1321, 0.9228], ["O", 0.5589, 0.4582, 0.9246], ["O", 0.2217, 0.2289, 0.4929], ["O", 0.9117, 0.2228, 0.7179], ["O", 0.3824, 0.8857, 0.4639], ["O", 0.7802, 0.4035, 0.7607], ["N", 0.3623, 0.8562, 0.6718], ["Al", 0.4623, 0.1735, 0.7581], ["Al", 0.0679, 0.3095, 0.6033], ["N", 0.0932, 0.7705, 0.8348], ["Al", 0.2061, 0.319, 0.7943], ["Al", 0.1137, 0.7338, 0.6515], ["O", 0.5472, 0.6667, 0.6637], ["Al", 0.2672, 0.0393, 0.7682], ["O", 0.5201, 0.2352, 0.9597], ["Al", 0.9362, 0.4672, 0.9069], ["N", 0.8877, 0.8939, 0.4683], ["Al", 0.338, 0.3641, 0.53], ["O", 0.7947, 0.6367, 0.7398], ["O", 0.737, 0.9089, 0.791], ["O", 0.9183, 0.34, 0.5584], ["Al", 0.2059, 0.5591, 0.5936], ["Al", 0.4088, 0.7679, 0.8452], ["O", 0.6979, 0.7105, 0.8191], ["Al", 0.4926, 0.2311, 0.5963], ["N", 0.4494, 0.0639, 0.8986], ["O", 0.4208, 0.013, 0.7486], ["O", 0.9638, 0.2336, 0.9503], ["O", 0.1363, 0.6071, 0.7606], ["O", 0.551, 0.0421, 0.4924], ["O", 0.6826, 0.2426, 0.8947], ["O", 0.7407, 0.2089, 0.4969], ["O", 0.0741, 0.8752, 0.6743], ["O", 0.2032, 0.9892, 0.6195], ["O", 0.9477, 0.4827, 0.7099], ["O", 0.074, 0.4806, 0.6162], ["Al", 0.2236, 0.4142, 0.8894], ["O", 0.7516, 0.0323, 0.8569], ["O", 0.2005, 0.9738, 0.5347], ["Al", 0.7283, 0.9538, 0.6024], ["O", 0.9751, 0.6053, 0.8844], ["O", 0.7954, 0.4702, 0.9364], ["O", 0.3175, 0.7257, 0.7998], ["O", 0.7891, 0.0499, 0.6493], ["O", 0.5448, 0.104, 0.8076], ["O", 0.4145, 0.1119, 0.626], ["O", 0.2309, 0.4594, 0.5524], ["O", 0.0768, 0.3961, 0.9122], ["O", 0.9942, 0.5296, 0.4953], ["O", 0.3849, 0.5859, 0.7129], ["Al", 0.1441, 0.8888, 0.577], ["Al", 0.6592, 0.0898, 0.5284], ["Al", 0.9665, 0.6051, 0.7511], ["O", 0.3179, 0.831, 0.8854], ["Al", 0.8403, 0.4341, 0.8156], ["Al", 0.6039, 0.5268, 0.5325], ["O", 0.6901, 0.043, 0.9528], ["O", 0.9643, 0.6897, 0.66], ["O", 0.7821, 0.2069, 0.8034], ["O", 0.944, 0.1398, 0.8733], ["Al", 0.2671, 0.2448, 0.689], ["N", 0.3805, 0.3882, 0.4706], ["Al", 0.599, 0.5946, 0.8294], ["N", 0.2677, 0.9443, 0.9618], ["O", 0.0575, 0.3289, 0.7777], ["O", 0.2208, 0.0985, 0.7073], ["Al", 0.8588, 0.7486, 0.563]]}, "definitions": "The barrier for holes is the channel's valence edge less the insulator's, and that for electrons is the insulator's conduction edge less the channel's. By our own rule, the glass's valence edge passes over one filled level for every 20 anions, which in oxides usually puts it 0.2 to 0.7 eV under the highest, and with nitrogen can put it further. Its conduction edge passes over up to as many empty levels that are spread over fewer than ten atoms.", "run_times": ["r²SCAN and HSE06 on the channel's crystal in our DFT code (8 atoms): 40 s on 16 vCPUs (AMD EPYC).", "melt, quench and vibrations of the glass with PET-MAD, 6 runs (124 atoms): 1,336 to 3,092 s each on 4 vCPUs (AMD EPYC, Intel Xeon).", "r²SCAN relaxation of the glass in our DFT code, 6 runs (124 atoms): 96 to 401 s each on 16 vCPUs (AMD EPYC, Intel Xeon).", "levels of the glass in our DFT code, once with HSE06 and twice with dielectric-dependent PBE0, 6 runs (124 atoms): 102 to 258 s each on 16 vCPUs (AMD EPYC, Intel Xeon).", "melt and quench of the insulator on the channel with PET-MAD, 10 runs (249 atoms): 451 to 1,046 s each on 16 vCPUs (AMD EPYC, Intel Xeon).", "r²SCAN relaxation of the stack in our DFT code, 10 runs (249 atoms): 116 to 423 s each on 16 vCPUs (AMD EPYC, Intel Xeon)."]}